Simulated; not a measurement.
{"formula": "CuMnSn2Se5", "space_group": "Cmc2_1", "property": "Mössbauer parameters", "of": {"nucleus": "119Sn"}, "method": {"name": "r²SCAN", "program": "dft", "known_error": "In our tests its isomer shifts missed 27 measured ones by 0.12 mm/s on average, and its splittings were typically a quarter off, and too large for tin(II)."}, "notes": ["The parameters are for atoms at rest. Velocities are for the γ ray of 23.87 keV. The splitting has the sign of eQVzz, for the excited level's tabulated quadrupole moment Q of −132 mb (Stone, IAEA, INDC(NDS)-0833, 2021). A site's number counts its element's sites in the structure's order.", "The hyperfine field rests on the calculated magnetic order, leaves out its orbital and dipolar parts, and isn't given as a value. At Sb in Pd₂MnSb it was 15% too large (Phys. Rev. C 13, OSTI 7362589).", "The isomer shift is against CaSnO₃ or SnO₂, from the density at the nucleus by a straight line that is fitted to the measured shifts of 27 sites. How well it ranks similar crystals hasn't been tested.", "Spin–orbit coupling is left out, which can move the gradients at and beside Sn. In our tests it moved some heavy elements' by next to nothing, and Bi's in Bi₂Se₃ by over half.", "The gradients are those of the magnetic state, whose order, uneven filling of the orbitals or slight distortion can give a site a gradient or an asymmetry that the structure's symmetry forbids.", "The remaining notes are on the crystal's structure and ground state.", "A non-collinear magnetic order, of which none was calculated, may be lower.", "Without a U, r²SCAN can turn an insulating sulfide or selenide with moments into a metal, as r²SCAN did GaV₄S₈ in our tests, though most such metals had no gap in HSE06 either.", "r²SCAN can give a metal moments that are too large, or that the real one lacks, and can choose the wrong order."], "values": {"sites": {"Sn1": {"isomer_shift_mm_per_s": 3.55, "quadrupole_splitting_mm_per_s": 0.65, "Vzz_1e21_V_per_m2": -7.89, "asymmetry": 0.0, "Vzz_axis": "at 36° to its shortest bond (to Se)", "contact_hyperfine_field_T": null}, "Sn2": {"isomer_shift_mm_per_s": 2.6, "quadrupole_splitting_mm_per_s": -0.33, "Vzz_1e21_V_per_m2": 3.88, "asymmetry": 0.31, "Vzz_axis": "towards a neighbouring Se", "contact_hyperfine_field_T": null}}, "mean_isomer_shift_mm_per_s": 3.07}, "structure": {"cell": {"a": 3.804, "b": 17.121, "c": 12.949}, "sites": [["Cu", "4a", 0, 0.082, 0], ["Mn", "4a", 0, 0.2722, 0.4211], ["Sn", "4a", 0, 0.3946, 0.1815], ["Sn", "4a", 0, 0.4081, 0.8156], ["Se", "4a", 0, 0.021, 0.1657], ["Se", "4a", 0, 0.1257, 0.4562], ["Se", "4a", 0, 0.2154, 0.047], ["Se", "4a", 0, 0.2416, 0.7856], ["Se", "4a", 0, 0.4363, 0.3903]], "relaxed_in": "r²SCAN", "starting_structure": "a calculated one from the Alexandria database"}, "ground_state": {"method": "r²SCAN", "program": "dft", "energy_above_hull_meV_per_atom": 125, "magnetic_order": "ferromagnetic"}, "notes_on_the_results": {"notes": ["At Sn1 the calculation gives a contact hyperfine field of −26.8 T, counted as positive along the crystal's net spin moment.", "At Sn2 the calculation gives a contact hyperfine field of −76.3 T, counted as positive along the crystal's net spin moment.", "By Löwdin's projections, Sn1's valence shell holds 1.86 s and 1.74 p electrons, of which the p orbital along the axis of Vzz holds 0.63 electrons, and the two across it 0.56 each on average; Sn2's valence shell holds 1.58 s and 1.92 p electrons, of which the p orbital along the axis of Vzz holds 0.62 electrons, and the two across it 0.65 each on average. These counts move charge from anions to cations, so they compare only between sites with like neighbours, and to about 0.03 electron. In our tests an imbalance of under 0.2 electron followed the gradient poorly. In a few test crystals an s electron was worth about +3.6 mm/s of shift, and a p electron −0.4."]}, "run_times": {"this_property": ["r²SCAN single point with electric field gradients, 2 runs (18 atoms, spin-polarised): 4.0 min (240 k-points) and 4.7 min (480 k-points) on 16 vCPUs.", "r²SCAN single point (18 atoms, 300 k-points, spin-polarised): 3.4 min on 16 vCPUs (AMD EPYC).", "Together these used 3.2 vCPU-hours."]}}